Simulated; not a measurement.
{"formula": "Ag2AlBSe4", "space_group": "I-4", "property": "refractive index and optical absorption", "method": {"name": "r²SCAN by independent particles, moved to HSE06's gap, without excitons, local fields, phonons or spin–orbit coupling", "program": "dft", "known_error": "In our tests on 54 crystals with direct gaps over 1.2 eV, it missed the refractive index measured below the gap by 3% on average, while Abbe numbers were about a quarter too high, and absorption near the edge was often only half the measured."}, "notes": ["The onsets share the error of HSE06's gap. In our tests on 80 compounds of Cu or Ag, HSE06 missed the measured gap by 0.35 eV on average, and was usually too narrow.", "The remaining notes are on the crystal's structure and ground state.", "r²SCAN puts Cu's and Ag's filled d levels too high, so such a compound's gap is typically 0.6 to 1.1 eV too narrow, and can close."], "values": {"refractive_index_at_long_wavelengths": 2.58, "electronic_permittivity": 6.68, "refractive_index_at_589_nm": 2.78, "refractive_index_at_589_nm_by_polarisation": {"across c": 2.8, "along c": 2.73}, "birefringence_at_long_wavelengths": 0.073, "birefringence_at_589_nm": 0.069, "abbe_number": null, "onset_of_direct_absorption_at_1_per_μm_eV": 2.62, "onset_above_band_gap_eV": 0.25, "onset_of_direct_absorption_at_10_per_μm_eV": 3.49, "direct_absorption_at_589_nm_per_μm": 0, "efficiency_of_an_ideal_solar_cell_0.5_μm_thick_by_direct_absorption_percent": 10.5}, "structure": {"cell": {"a": 5.868, "c": 10.149}, "sites": [["Ag", "2a", 0, 0, 0], ["Ag", "2c", 0, 0.5, 0.25], ["Al", "2b", 0, 0, 0.5], ["B", "2d", 0, 0.5, 0.75], ["Se", "8g", 0.1908, 0.2774, 0.635]], "relaxed_in": "r²SCAN", "starting_structure": "a calculated one from the Alexandria database"}, "ground_state": {"method": "r²SCAN", "program": "dft", "energy_above_hull_meV_per_atom": 37, "magnetic_order": "none"}, "notes_on_the_results": {"notes": ["Every transition is moved up by 0.55 eV, which makes the least direct gap 2.41 eV, as in HSE06. The band gap in HSE06 is 2.37 eV, and without phonons nothing is absorbed between the two.", "The transition across r²SCAN's least direct gap, at Γ, is allowed: its Kane energy 2|p|²/m is 3.0 eV, as a mean over polarisations (0.00 across c and 8.9 along c).", "Some polarisation reaches 1 per μm at 2.43 eV, and at 2.73 eV all of them do, a spread of 0.30 eV. By axis, it is first reached at 2.73 eV across c and 2.43 eV along c.", "Up to 9 eV, the mean ε₂, smoothed, has peaks of 9.2 at 5.3 eV and 8.4 at 7.3 eV.", "The mean index rises by 0.1964 from 656 to 486 nm, for an Abbe number of 9.1, which doesn't count, since the crystal absorbs at or near those wavelengths.", "Sunlight (AM1.5G) offers 7.9 mA/cm² above the band gap of 2.37 eV, of which a film 500 nm thick on a mirror, with no reflection at its front, absorbs 5.6. With only the radiative loss of a perfect absorber with that gap, a film's efficiency would be 10.5%."]}, "run_times": {"this_property": ["HSE06 single point with band energies (8 atoms, 4×4×4 k-mesh, bands at 1 k-point): 21 s on 16 vCPUs (AMD EPYC).", "r²SCAN single point with independent-particle optics, 2 runs (8 atoms, 5×5×5 k-mesh): 12 s (1 k-point for the optics, 14 empty bands) and 2.4 min (34 empty bands) on 4 vCPUs (AMD EPYC).", "Together these used 16 vCPU-minutes."]}}